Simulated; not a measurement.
{"formula": "CaMn2Cl6", "space_group": "C2/m", "property": "relaxed structure and formation energy", "method": {"name": "r²SCAN+U+rVV10 (U = 1.7 eV on Mn)", "program": "dft", "known_error": "On oxides and halides with a U in our tests, it missed measured formation enthalpies by 0.03 eV per atom and volumes by 2% on average. Its competing phases and elements may have used any of our builds. Put on one zero, their energies agreed within 0.13 meV per atom in nine of ten, but about one magnetic run in fifty ended in another state."}, "notes": ["A learned potential took the relaxation's first steps, and DFT finished it. No distortion of lower symmetry was looked for, except any that an order of spins or orbitals brings, so the crystal may be unstable against one.", "The hull is built from a list of measured and predicted phases of these elements, in the same method. Most of those were relaxed by a learned potential and then loosely by DFT, which in a few left the potential's cell as it was.", "The energies of the metals with a U, and of O₂, F₂ and Cl₂, each have a shift that is fitted to measured formation enthalpies.", "A label such as Cl1 counts that element's sites, in the structure's order.", "The formation energy is relative to fcc Ca, Mn's fitted energy and Cl₂'s fitted energy.", "Our list of phases has no other structure of this formula, so none was compared.", "In our tests on five chlorides and bromides, the gap in r²SCAN with a U was up to 1.5 eV too narrow.", "r²SCAN+U+rVV10 can choose the wrong magnetic order, or give one to a crystal that really has none."], "caution": "Some of these results are doubtful; see the notes after them.", "structure": {"cell": {"a": 19.034, "b": 3.836, "c": 5.97, "beta": 89.86}, "sites": [["Ca", "2a", 0, 0, 0], ["Mn", "4i", 0.3337, 0, 0.5013], ["Cl", "4i", 0.1172, 0, 0.2647], ["Cl", "4i", 0.2209, 0, 0.7278], ["Cl", "4i", 0.442, 0, 0.2553]], "relaxed_in": "r²SCAN+U+rVV10 (U = 1.7 eV on Mn)", "before_relaxation": {"source": "a calculated one from the Alexandria database", "space_group": "C2/m", "cell": {"a": 12.876, "b": 4.064, "c": 10.429, "beta": 92.35}, "sites": [["Ca", "2a", 0, 0, 0], ["Mn", "4i", 0.2791, 0, 0.2814], ["Cl", "4i", 0.1021, 0, 0.2325], ["Cl", "4i", 0.1661, 0, 0.6157], ["Cl", "4i", 0.3704, 0, 0.0804]]}}, "values": {"formation_energy_eV_per_atom": -1.982, "energy_above_hull_meV_per_atom": 20, "band_gap_eV": 4.14, "gap_is_direct": false, "least_direct_gap_eV": 4.42, "density_g_per_cm3": 2.76, "volume_Å3_per_atom": 24.21, "magnetic_order": "ferromagnetic", "kind_of_order_is_decided_in_this_method": false, "net_moment_μB_per_formula_unit": 10.0, "dimensions_of_bonding": 3, "is_polar": false, "nearest_neighbours_Å": {"Mn–Cl": 2.53, "Ca–Cl": 2.69}, "neighbours": {"Ca": "6 Cl (4 at 2.69 and 2 at 2.74 Å) [CaCl₆ octahedron]", "Mn": "6 Cl at 2.53 to 2.58 Å [MnCl₆ octahedron, angles 83 to 97°]", "Cl1": "2 Mn at 2.55 Å and 1 Ca at 2.74 Å", "Cl2": "3 Mn (1 at 2.54 and 2 at 2.58 Å)", "Cl3": "1 Mn at 2.53 Å and 2 Ca at 2.69 Å"}, "shortest_distances_of_other_pairs_Å": {"Mn–Mn": 3.72, "Ca–Ca": 3.84}, "lowest_mixture_of_other_formulas": [{"formula": "MnCl2", "space_group": "R-3m", "share_of_atoms": 0.667, "formation_energy_eV_per_atom": -1.635, "structure_is_from": "the Materials Project"}, {"formula": "CaCl2", "space_group": "Pbca", "share_of_atoms": 0.333, "formation_energy_eV_per_atom": -2.734, "structure_is_by_analogy": true}], "energy_above_that_mixture_meV_per_atom": 20}, "notes_on_the_results": {"notes": ["The crystal's relaxation moved far from the starting structure.", "Through its 6 Cl, Ca shares edges with 2 Ca, and corners with 8 Mn. Through its 6 Cl, Mn shares edges with 4 Mn, and corners with 4 Ca.", "The CaCl₂ in the mixture lies 10 meV per atom below a measured form, which is in space group Pnnm (COD 1011280).", "The magnetic order is undecided, since an order that lay near or below parallel spins in rougher runs has no final run on this structure.", "Occupations of the d shells' natural orbitals, out of 1 for each spin, with U = 1.7 eV on Mn: Mn, majority 1.00 × 4, 0.99 and minority 0.09 × 2, 0.02 × 3.", "The band gap runs from the top of the valence bands at the zone-boundary point k = (0, 0, 0.5) in the majority spin to the bottom of the conduction bands at the zone-boundary point k = (1, 0, 0) in the other. The least direct gap within one spin lies at Γ. Here k is in the reciprocal axes of the conventional cell."]}, "run_times": {"relaxation_and_ground_state": ["The learned potential PET-OMat, first guess at the structure, which DFT may not use (9 atoms): 7 s on 4 vCPUs (Intel Xeon).", "r²SCAN+U+rVV10 single point, 4 runs (9 atoms, spin-polarised): from 6 s (48 k-points, light settings) to 9 s (40 k-points) on 4 vCPUs (AMD EPYC), summing to 30 s.", "r²SCAN+U+rVV10 single point, 31 runs (spin-polarised): from 4 s (18 atoms, 20 k-points, light settings) to 47 s (18 atoms, 96 k-points) on 16 vCPUs, summing to 6.5 min.", "r²SCAN+U+rVV10 relaxation, 12 runs (spin-polarised): from 8 s (9 atoms, 40 k-points, 2 steps) to 2.2 min (18 atoms, 96 k-points, 13 steps) on 16 vCPUs, summing to 4.9 min.", "r²SCAN+U+rVV10 single point with band energies, 2 runs (9 atoms, 192 k-points, spin-polarised): 20 s (bands at 36 k-points) and 23 s (bands at 182 k-points) on 16 vCPUs (Intel Xeon).", "Together these used 3.2 vCPU-hours."]}}